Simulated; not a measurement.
{"formula": "RbBa4P3O", "space_group": "I4/mcm", "property": "refractive index and optical absorption", "method": {"name": "r²SCAN+rVV10 by independent particles, moved to HSE06's gap, without excitons, local fields, phonons or spin–orbit coupling", "program": "dft", "known_error": "In our tests on 54 crystals with direct gaps over 1.2 eV, it missed the refractive index measured below the gap by 3% on average, while Abbe numbers were about a quarter too high, and absorption near the edge was often only half the measured."}, "notes": ["Local fields, which are strong in a molecule or a molecular ion, would lower the index most along its bonds, and can halve the birefringence.", "The onsets share the error of HSE06's gap. In our tests on 150 semiconductors to which it gave 1 to 4 eV, HSE06 missed the measured gap by 0.3 eV on average, and was up to about 1 eV too narrow in ionic ones.", "Coordinates of k are in the reciprocal axes of the conventional cell.", "The remaining notes are on the crystal's structure and ground state.", "The gap in r²SCAN+rVV10 is typically 20 to 30% too narrow, by our tests."], "caution": "Some of these results are doubtful; see the notes after them.", "structure": {"cell": {"a": 8.273, "c": 15.592}, "sites": [["Rb", "4c", 0, 0, 0], ["Ba", "16l", 0.1683, 0.6683, 0.1495], ["P", "4a", 0, 0, 0.25], ["P", "8h", 0.4029, 0.9029, 0], ["O", "4b", 0, 0.5, 0.25]], "relaxed_in": "r²SCAN+rVV10", "starting_structure": "a guess, made by putting other elements into another crystal's structure, and relaxing or resizing it with learned potentials"}, "values": {"refractive_index_at_long_wavelengths": 2.53, "electronic_permittivity": 6.4, "refractive_index_at_589_nm": 2.9, "refractive_index_at_589_nm_by_polarisation": {"across c": 2.94, "along c": 2.83}, "birefringence_at_long_wavelengths": 0.032, "birefringence_at_589_nm": 0.112, "abbe_number": null, "onset_of_direct_absorption_at_1_per_μm_eV": 2.07, "onset_above_band_gap_eV": 0.25, "onset_of_direct_absorption_at_10_per_μm_eV": 2.84, "direct_absorption_at_589_nm_per_μm": 1.2, "efficiency_of_an_ideal_solar_cell_0.5_μm_thick_by_direct_absorption_percent": 18.4}, "ground_state": {"method": "r²SCAN+rVV10", "program": "dft", "energy_above_hull_meV_per_atom": 0, "magnetic_order": "none"}, "notes_on_the_results": {"notes": ["Every transition is moved up by 0.48 eV, which makes the least direct gap 1.99 eV, as in HSE06. The band gap in HSE06 is 1.82 eV, and without phonons nothing is absorbed between the two.", "The transition across r²SCAN+rVV10's least direct gap, at a point near k = (0.36, 0.36, 0), is weak: its Kane energy 2|p|²/m is 0.14 eV, as a mean over polarisations (0.21 across c and 0.00 along c). The first transition at that point whose mean Kane energy is 1 eV or more lies 1.50 eV higher.", "Some polarisation reaches 1 per μm at 2.02 eV, and at 2.27 eV all of them do, a spread of 0.25 eV. By axis, it is first reached at 2.02 eV across c and 2.27 eV along c.", "Up to 9 eV, the mean ε₂, smoothed by 0.1 eV, has peaks of 9.5 at 3.8 eV, 8.4 at 4.5 eV and 8.2 at 5.4 eV.", "Light of 589 nm lies above the direct gap, so the index there is the real part of a complex one, which we haven't tested and which can change fast with the wavelength. The mean index rises by 0.1820 from 656 to 486 nm, for an Abbe number of 10.5, which doesn't count, since the crystal absorbs at or near those wavelengths.", "Sunlight (AM1.5G) offers 19.1 mA/cm² above the band gap of 1.82 eV, of which a film 500 nm thick on a mirror, with no reflection at its front, absorbs 13.2 by direct transitions. With only the radiative loss of a perfect absorber with that gap, a film's efficiency would be 18.4%."]}, "run_times": {"this_property": ["HSE06 single point with band energies (18 atoms, 32 k-points, bands at 5 k-points): 25 s on 16 vCPUs (AMD EPYC).", "r²SCAN+rVV10 single point with independent-particle optics (18 atoms, 32 k-points, 204 bands, k·p interpolation between the k-points): 3.1 min on 4 vCPUs (Intel Xeon).", "r²SCAN+rVV10 single point with independent-particle optics (18 atoms, 32 k-points, 1 k-point for the optics, 74 empty bands): 92 s on 4 vCPUs (Intel Xeon).", "Together these used 25 vCPU-minutes."]}}